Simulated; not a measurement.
{"formula": "Ge4As2Te7", "space_group": "R-3m", "property": "refractive index and optical absorption", "method": {"name": "r²SCAN+rVV10 by independent particles, moved to HSE06's gap, without excitons, local fields, phonons or spin–orbit coupling", "program": "dft", "known_error": "In our test on PbTe, whose gap spin–orbit coupling nearly closes, this method falsely made it a solar cell of 28% efficiency."}, "notes": ["The remaining notes are on the crystal's structure and ground state.", "With spin–orbit coupling a gap in r²SCAN+rVV10 is usually too narrow, so it needn't be nearer the real one than the gap without."], "caution": "Some of these results are doubtful; see the notes after them.", "values": {"refractive_index_at_long_wavelengths": 8.09, "electronic_permittivity": 65.4, "refractive_index_at_589_nm": 4.09, "refractive_index_at_589_nm_by_polarisation": {"across c": 4.01, "along c": 4.26}, "birefringence_at_long_wavelengths": 0.735, "birefringence_at_589_nm": 0.254, "abbe_number": null, "onset_of_direct_absorption_at_1_per_μm_eV": 0.46, "onset_above_band_gap_eV": 0.14, "onset_of_direct_absorption_at_10_per_μm_eV": 0.76, "direct_absorption_at_589_nm_per_μm": 150, "efficiency_of_an_ideal_solar_cell_0.5_μm_thick_by_direct_absorption_percent": 5.9}, "structure": {"cell": {"a": 4.141, "c": 71.065}, "sites": [["Ge", "6c", 0, 0, 0.0737], ["Ge", "6c", 0, 0, 0.3088], ["As", "6c", 0, 0, 0.4569], ["Te", "3a", 0, 0, 0], ["Te", "6c", 0, 0, 0.145], ["Te", "6c", 0, 0, 0.2358], ["Te", "6c", 0, 0, 0.3822]], "relaxed_in": "r²SCAN+rVV10", "starting_structure": "a calculated one from the Materials Project"}, "ground_state": {"method": "r²SCAN+rVV10", "program": "dft", "energy_above_hull_meV_per_atom": 38, "magnetic_order": "none"}, "notes_on_the_results": {"notes": ["Spin–orbit coupling takes much of HSE06's least direct gap, so this spectrum, which lacks it, may be far from the real one.", "Every transition is moved up by 0.22 eV, which makes the least direct gap 0.43 eV, as in HSE06. The band gap in HSE06 is 0.32 eV, and without phonons nothing is absorbed between the two.", "The transition across r²SCAN+rVV10's least direct gap, at Γ, is allowed: its Kane energy 2|p|²/m is 3.7 eV, as a mean over polarisations (5.6 across c and 0.00 along c). That is summed over the 2 transitions within about 0.03 eV of the lowest.", "Some polarisation reaches 1 per μm at 0.45 eV, and at 0.67 eV all of them do, a spread of 0.22 eV. By axis, it is first reached at 0.45 eV across c and 0.67 eV along c.", "Up to 7 eV, the mean ε₂, smoothed, has a peak of 115 at 1.3 eV.", "Light of 589 nm lies above the direct gap, so the index there is the real part of a complex one, which we haven't tested and which can change fast with the wavelength. The mean index doesn't rise from 656 nm to 486, where it is 5.32 and 2.46, so it has no Abbe number.", "Sunlight (AM1.5G) offers 68.6 mA/cm² above the band gap of 0.32 eV, of which a film 500 nm thick on a mirror, with no reflection at its front, absorbs 66.2. With only the radiative loss of a perfect absorber with that gap, a film's efficiency would be 5.9%. That is as uncertain as the absorption near the edge.", "The shift exceeds the gap that it corrects, so the strength of the absorption near the edge is uncertain. Local fields would lower the index and the absorption most for light polarised perpendicular to its layers. In our tests on four layered semiconductors, that index less the one within the layers was 0.2 to 0.6 too high, so a large birefringence may be half the real one, and a small one many times too small or of the wrong sign. If p, d or f levels of Te form a band edge, spin–orbit coupling mixes them, which can shrink the spread between polarisations.", "Spin–orbit coupling, which is left out, narrows the least direct gap by 0.25 eV, and may move the onsets by as much. A solar cell's efficiency could be far from this one.", "Spin–orbit coupling may invert these bands, which would make this spectrum's edge false.", "The onsets share the error of HSE06's gap. In our tests on 27 semiconductors to which it gave under 1 eV, HSE06 missed the measured gap by 0.2 eV on average.", "The remaining notes are on the crystal's structure and ground state.", "In r²SCAN+rVV10, a gap as narrow as this crystal's is often half the real one, or less."]}, "run_times": {"this_property": ["HSE06 single point with band energies, 2 runs (13 atoms, 49 k-points): 2.3 min (bands at 3 k-points) and 4.4 min (bands at 8 k-points) on 16 vCPUs.", "r²SCAN+rVV10 single point with independent-particle optics, 2 runs (13 atoms, 121 k-points): 44 s (1 k-point for the optics, 17 empty bands) and 13 min (64 empty bands) on 4 vCPUs (AMD EPYC).", "Together these used 2.7 vCPU-hours."]}}